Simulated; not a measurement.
{"formula": "BaPd2BiAs", "space_group": "P2_1/m", "property": "plasma frequency and Fermi velocity", "method": {"name": "r²SCAN", "program": "The DFT code and BoltzTraP2 26.3.1", "known_error": "In our tests on 28 metals, its plasma frequencies missed the measured ones by 13% in the median and were mostly too high, most of all in the magnets Fe and FeSn, at 1.7 and 2.6 times the measured."}, "notes": ["BoltzTraP2 interpolated the bands from 4816 irreducible k-points. The sums over the Fermi surface are at 300 K, without spin–orbit coupling. The plasma frequency is Drude's, unscreened. All electrons are taken to have one mean free path λ, which isn't calculated. Correlations that make electrons heavier are left out."], "structure": {"cell": {"a": 4.813, "b": 4.734, "c": 10.513, "beta": 91.63}, "sites": [["Ba", "2e", 0.2397, 0.25, 0.2667], ["Pd", "2e", 0.2522, 0.25, 0.593], ["Pd", "2e", 0.7994, 0.25, 0.0004], ["Bi", "2e", 0.2836, 0.25, 0.8696], ["As", "2e", 0.7483, 0.25, 0.5019]], "relaxed_in": "r²SCAN", "starting_structure": "a calculated one, made by putting other elements into a structure from the Materials Project or the Crystallography Open Database and relaxing it with the learned potential PET-OMat"}, "values": {"plasma_frequency_eV": 4.03, "rms_fermi_velocity_1e5_m_per_s": 5.57, "resistivity_times_mean_free_path_1e-16_ohm_m2": 18.3, "lowest_plasma_frequency_eV": 1.54, "highest_plasma_frequency_eV": 4.86, "resistivity_times_mean_free_path_along_best_axis_1e-16_ohm_m2": 12.8, "resistivity_times_mean_free_path_along_worst_axis_1e-16_ohm_m2": 92.2}, "ground_state": {"method": "r²SCAN", "program": "dft", "energy_above_hull_meV_per_atom": 8, "magnetic_order": "none"}, "notes_on_the_results": {"notes": ["The plasma frequency is 4.86 eV along a, 4.76 along b and 1.54 along c, with a root mean square of 4.03. On their own k-mesh, these sums have 0.48 states per eV and atom at the Fermi level.", "The resistivity times λ is 12.8 × 10⁻¹⁶ Ω m² along a, 13.4 along b and 92.2 along c, with a harmonic mean of 18.3."]}, "run_times": {"this_property": ["r²SCAN single point with band energies, 13 runs (10 atoms, 196 k-points): from 15 s (bands at 88 k-points) to 50 s (bands at 1,204 k-points) on 16 vCPUs (AMD EPYC), summing to 6.7 min.", "BoltzTraP2, band interpolation and Boltzmann transport, 4 runs (10 atoms, 5 bands): from 3 s (88 irreducible k-points) to 16 s (1,720 irreducible k-points) on 4 vCPUs (AMD EPYC), summing to 26 s.", "BoltzTraP2, band interpolation and Boltzmann transport (10 atoms, 5 bands, 4,816 irreducible k-points): 65 s on 32 vCPUs (AMD EPYC).", "Together these used 2.4 vCPU-hours."]}}